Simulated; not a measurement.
{"material": "amorphous Ti₆₉Nb₂₀Si₆La₅ oxide", "family": "optical oxide films and glasses", "design": {"base": "Ti", "second": "Nb", "second_percent": 20, "third": "La", "third_percent": 5, "fourth": "Si", "fourth_percent": 6}, "nominal_atomic_percent": {"La": 1.63, "Nb": 6.5, "O": 67.48, "Si": 1.95, "Ti": 22.44}, "method": "One cell of this glass, which learned potentials quenched from the melt and DFT then relaxed. One cell's values scatter about the glass's. Springs kept the hot anions from pairing. So fast a quench leaves more disorder than a real glass has, and the composition may really crystallise or unmix. VASP then calculated the cells in r²SCAN+rVV10 at one k-point, without spin. A cell counts as relaxed if no force is over 0.15 eV/Å. A learned potential proposes how the ions follow a strain or a field, and directions in which it slides are pinned. That can leave one cell's modulus a fifth too high. The moduli are Voigt's averages, an upper bound. Neighbours are counted within 1.32 times the cation's usual distance to its three nearest anions, and their means are over the cations. The mean bond length averages each kind of bond's median. The formation energy is from the elements' crystals and molecules, whose runs had their own cutoff and k-meshes, with no correction. The electrons' responses are plain r²SCAN's. The spectrum is of independent electrons on a finer mesh, with the empty bands raised by HSE06's shift. Tauc's line is fitted where α is 30,000 to 200,000 per cm, and no gap is given where it ends well below the cells' lowest transitions. The index is at 633 nm, from ε∞ in a finite field, with that spectrum's dispersion.", "check_against_measurements": {"summary": "Against measurements on dense films and bulk glasses of oxides and oxynitrides, this method's mean error, and its root-mean-square error in a change, were: density 1% low and 5% (45 cases); Young's modulus 18% low and 21% (29 cases); index 1% high and 3% (34 cases); dielectric constant κ 3% low and 37% (76 cases); Tauc gap 13% low and 23% (31 cases, and 1 with no value). Over amorphous materials of all sorts, they were 1% high and 2% for 50 bond lengths, and 1% high and 13% for 53 coordination numbers. No formation energy or thermal conductivity was compared.", "properties": {"density": {"bar": "met", "least_change_taken_as_resolved": "12%"}, "Young's modulus": {"bar": "missed, with an error in a change of 21% (23% among films), against a bar of 11% and 64% for predicting no change", "least_change_taken_as_resolved": "26%"}, "refractive index": {"bar": "missed, with an error in a change of 4.1% among films, against a bar of 3.5% and 19% for predicting no change", "least_change_taken_as_resolved": "7%"}, "dielectric constant κ": {"bar": "missed, with an error in a change of 37% (45% among films), against a bar of 15% and 90% for predicting no change", "least_change_taken_as_resolved": "57%"}, "Tauc gap": {"bar": "missed, with an error in a change of 23%, against a bar of 9% and 39% for predicting no change", "least_change_taken_as_resolved": "26%"}, "mean bond length": {"bar": "missed, with an error in a change of 2.7% among films, against a bar of 2% and 22% for predicting no change", "least_change_taken_as_resolved": "4%"}, "mean coordination number": {"bar": "missed, with an error in a change of 13% (15% among films), against a bar of 10% and 69% for predicting no change", "least_change_taken_as_resolved": "17%"}}}, "atoms_in_the_cell": {"La": 2, "Nb": 6, "O": 66, "Si": 2, "Ti": 22}, "density_g_per_cm3": 4.03, "youngs_modulus_gpa": 85.728, "mean_coordination": 5.344, "mean_bond_length_angstrom": 1.976, "formation_energy_ev_per_atom": -3.206, "static_dielectric_constant": 30.003, "refractive_index": 2.238, "tauc_gap_ev": 4.13, "bulk_modulus_gpa": 72.087, "shear_modulus_gpa": 32.927, "electronic_dielectric_constant": 4.743, "hse06_gap_between_levels_at_gamma_ev": 3.971, "failures": [], "structure_from_the_learned_potential": {"cubic_cell_side_angstrom": 10.706, "positions_angstrom": {"La": [[1.517, 2.345, 2.752], [3.167, 1.826, 8.781]], "Nb": [[10.375, 7.171, 6.77], [6.054, 4.565, 8.778], [9.419, 6.172, 9.535], [0.084, 9.988, 8.795], [2.538, 3.798, 5.674], [2.191, 6.736, 1.432]], "O": [[4.216, 8.053, 5.876], [3.282, 10.059, 7.1], [7.937, 4.085, 4.535], [8.406, 9.57, 1.892], [5.45, 0.58, 7.946], [5.973, 5.687, 4.24], [9.257, 7.729, 8.475], [2.45, 4.767, 7.264], [1.875, 9.404, 4.808], [0.612, 6.163, 2.224], [4.022, 10.621, 10.318], [2.809, 2.191, 6.468], [6.143, 3.643, 10.515], [1.298, 0.516, 9.139], [7.982, 4.113, 1.569], [10.182, 9.48, 10.479], [3.629, 1.129, 2.832], [9.456, 1.69, 4.221], [0.201, 0.144, 2.737], [6.571, 5.244, 6.954], [7.731, 1.203, 6.431], [10.223, 4.682, 0.109], [9.624, 0.228, 7.607], [7.319, 2.909, 8.157], [7.649, 7.465, 5.161], [10.184, 3.94, 2.974], [5.626, 3.511, 2.334], [5.107, 8.809, 8.619], [5.877, 6.08, 1.428], [5.692, 6.387, 9.185], [0.672, 2.355, 0.785], [1.032, 8.718, 7.793], [3.063, 4.972, 1.606], [9.389, 5.789, 5.995], [8.018, 5.162, 9.126], [6.413, 8.249, 3.092], [1.805, 8.595, 1.872], [6.293, 1.176, 2.741], [8.944, 7.114, 0.414], [0.881, 3.606, 4.909], [1.486, 3.656, 9.397], [6.947, 9.353, 6.872], [3.372, 3.366, 3.917], [1.587, 6.5, 10.447], [3.9, 4.698, 9.699], [4.949, 3.299, 7.846], [3.708, 2.415, 0.566], [9.694, 8.802, 6.083], [7.807, 10.205, 9.542], [5.515, 2.42, 5.308], [6.422, 8.739, 0.211], [1.299, 7.054, 5.937], [8.603, 1.585, 1.527], [3.366, 5.582, 5.005], [9.755, 3.115, 6.645], [10.124, 8.255, 3.534], [7.998, 10.093, 4.247], [6.16, 1.044, 0.209], [3.852, 7.253, 2.779], [8.377, 6.262, 2.882], [5.266, 10.362, 4.987], [9.765, 2.479, 9.394], [0.265, 5.88, 8.322], [4.831, 9.745, 2.065], [3.184, 7.016, 8.378], [3.996, 7.595, 0.134]], "Si": [[0.188, 3.235, 10.269], [4.459, 7.444, 9.255]], "Ti": [[8.96, 2.092, 7.802], [4.444, 6.752, 4.452], [8.434, 8.964, 0.205], [0.894, 9.212, 3.271], [6.124, 2.025, 6.983], [5.274, 7.938, 1.507], [6.796, 5.14, 2.606], [9.721, 5.233, 1.931], [9.094, 0.481, 2.847], [5.01, 9.599, 6.734], [4.5, 0.682, 1.109], [7.028, 2.473, 1.253], [9.605, 3.374, 4.805], [2.378, 8.614, 6.343], [7.514, 5.629, 5.542], [6.043, 10.232, 9.629], [6.092, 10.12, 3.462], [4.826, 2.317, 3.665], [2.147, 5.452, 8.872], [8.292, 8.056, 3.631], [4.344, 4.114, 0.658], [8.344, 10.105, 6.218]]}}, "structure_relaxed_by_dft": {"cubic_cell_side_angstrom": 10.733, "positions_angstrom": {"La": [[1.539, 2.327, 2.757], [3.184, 1.823, 8.794]], "Nb": [[10.404, 7.21, 6.808], [6.067, 4.586, 8.802], [9.436, 6.188, 9.57], [0.079, 10.031, 8.817], [2.539, 3.803, 5.682], [2.203, 6.741, 1.442]], "O": [[4.237, 8.063, 5.902], [3.299, 10.076, 7.122], [7.975, 4.115, 4.544], [8.451, 9.571, 1.893], [5.463, 0.586, 7.974], [5.986, 5.712, 4.239], [9.282, 7.75, 8.515], [2.445, 4.781, 7.27], [1.879, 9.418, 4.833], [0.621, 6.163, 2.237], [4.012, 10.654, 10.331], [2.845, 2.202, 6.474], [6.165, 3.655, 10.538], [1.284, 0.543, 9.156], [8.002, 4.108, 1.594], [10.205, 9.502, 10.496], [3.665, 1.144, 2.831], [9.443, 1.665, 4.228], [0.2, 0.138, 2.751], [6.586, 5.234, 6.961], [7.746, 1.206, 6.452], [10.24, 4.699, 0.114], [9.63, 0.231, 7.636], [7.334, 2.91, 8.184], [7.647, 7.48, 5.155], [10.213, 3.938, 2.987], [5.646, 3.522, 2.332], [5.11, 8.843, 8.653], [5.897, 6.095, 1.423], [5.692, 6.411, 9.181], [0.661, 2.385, 0.804], [1.028, 8.761, 7.802], [3.105, 4.997, 1.618], [9.391, 5.836, 6.054], [8.027, 5.178, 9.148], [6.449, 8.291, 3.07], [1.806, 8.591, 1.902], [6.34, 1.186, 2.767], [8.965, 7.131, 0.42], [0.881, 3.555, 4.925], [1.495, 3.672, 9.431], [6.959, 9.382, 6.899], [3.395, 3.367, 3.942], [1.597, 6.49, 10.483], [3.924, 4.712, 9.716], [4.965, 3.307, 7.865], [3.721, 2.426, 0.554], [9.687, 8.824, 6.114], [7.828, 10.231, 9.575], [5.559, 2.446, 5.317], [6.446, 8.755, 0.212], [1.298, 7.082, 5.959], [8.617, 1.565, 1.513], [3.359, 5.599, 5.001], [9.754, 3.131, 6.649], [10.161, 8.268, 3.566], [8.009, 10.103, 4.248], [6.165, 1.039, 0.211], [3.877, 7.284, 2.792], [8.401, 6.276, 2.886], [5.277, 10.379, 5.0], [9.791, 2.503, 9.409], [0.273, 5.915, 8.357], [4.863, 9.783, 2.055], [3.176, 7.04, 8.396], [4.011, 7.616, 0.136]], "Si": [[0.187, 3.252, 10.3], [4.458, 7.47, 9.275]], "Ti": [[8.978, 2.106, 7.819], [4.454, 6.763, 4.464], [8.455, 8.978, 0.195], [0.896, 9.237, 3.29], [6.139, 2.035, 7.005], [5.289, 7.97, 1.51], [6.808, 5.16, 2.609], [9.75, 5.236, 1.943], [9.109, 0.459, 2.84], [5.022, 9.609, 6.75], [4.494, 0.694, 1.091], [7.054, 2.479, 1.259], [9.624, 3.348, 4.798], [2.388, 8.623, 6.368], [7.543, 5.644, 5.559], [6.062, 10.266, 9.651], [6.108, 10.155, 3.469], [4.859, 2.334, 3.68], [2.14, 5.465, 8.885], [8.321, 8.072, 3.639], [4.365, 4.126, 0.65], [8.351, 10.141, 6.227]]}}, "run_times": ["melt and quench on the learned potential PET-MAD-S 1.6 (with VASP's single points, to correct its pressure), 6 runs (98 to 102 atoms): 6,715 to 9,488 s each on 4 vCPUs (AMD EPYC).", "r²SCAN+rVV10 relaxation in VASP, 6 runs (98 to 102 atoms): 365 to 2,545 s each on 16 vCPUs (AMD EPYC, Intel Xeon).", "r²SCAN response to a field in VASP, 4 runs (98 to 102 atoms): 2,788 to 4,270 s each on 16 vCPUs (AMD EPYC).", "r²SCAN+rVV10 force constants in VASP, 4 runs (98 to 102 atoms): 871 to 1,372 s each on 16 vCPUs (AMD EPYC, Intel Xeon).", "r²SCAN+rVV10 elastic constants in VASP, 6 runs (98 to 102 atoms): 1,378 to 2,549 s each on 16 vCPUs (AMD EPYC, Intel Xeon).", "HSE06 levels in VASP, 4 runs (98 to 102 atoms): 191 to 382 s each on 16 vCPUs (AMD EPYC, Intel Xeon).", "r²SCAN optical spectrum in VASP, 4 runs (98 to 102 atoms): 1,052 to 1,675 s each on 16 vCPUs (AMD EPYC).", "r²SCAN response to a field in VASP (again, by damped steps, as the Born charges had missed their sum rule) (99 atoms): 6,082 s on 16 vCPUs (AMD EPYC)."]}